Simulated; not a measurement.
{"step": "CCHCHCHC* → CHCHC* + CHC*", "face": "ScSi(010)", "about": "Part of a network of reactions for the thermal atomic layer deposition of ScSi on itself. The slab was cut from the crystal at rev-vdW-DF2's lattice (a = 3.975, b = 9.870, c = 3.658 Å), and is 7.6 Å thick, with its lowest 50% of atoms held and Sc and Si outermost. In rev-vdW-DF2 it had the lowest surface energy of 26 endings of 9 low-index faces that aren't polar, each in its smallest cell, at chemical potentials midway between those of the film's equilibria with its two neighbouring solids. In rev-vdW-DF2's tests of this slab with Cl, CO and an adatom, a finer k-mesh than the energies' moved an energy of adsorption by up to 0.01 eV (0.6%), a wider cell (where the site was the same) by 0.007 eV (0.3%), and more held layers by 0.02 eV (1.1%), where the percentages are of those energies' mean size. Its low work function can bring the program's warning of density in the vacuum, but 7.5 Å more vacuum moved the energies of HN(CH₃)₂, CH₃ and Br by at most 0.001 eV (0.1% of their binding).", "method": "Plane-wave PAW DFT in our DFT code. rev-vdW-DF2 made the structures and vibrations, from starts that learned potentials proposed, and r²SCAN+rVV10, optB88-vdW and RPBE are single points on those structures. optB88-vdW is close kin to rev-vdW-DF2, so their agreement shows little, and RPBE has no dispersion, so it binds large fragments too weakly. A star marks what is adsorbed. Each fragment is alone in its cell on a clean face, where a film that grows is crowded and rough. Energies are electronic, with no zero-point energy unless they say so. The slab is Sc32Si32, with its lowest 32 atoms held, in a cell of 1.16 nm² by 25 Å, with a dipole correction. Its k-mesh is 2×2 shifted for structures and 3×3 for energies, which are extrapolated from a Gaussian smearing of 0.2 eV. Each energy had a search for lower electronic states. rev-vdW-DF2's also tested for a magnet, and the other methods have spin only where it found one. Wavenumbers are with the slab held still, so by the reduced mass the stretch of a bond to one of its atoms is too low, by up to about half where that atom is much the lighter. Reactants and products are each at their lowest found, and apart, from runs that aren't among those timed here. Atoms count as bonded within 1.22 times the sum of their covalent radii plus 0.1 Å, and hollows of different stacking aren't told apart.", "search": "The learned potential PET-MAD began 18 scans and 40 guesses with the bonds half made, and refined the lowest, which it also tried at 24 other places. Another learned potential climbed from 32 copies of the lowest tops. DFT tried 4 of the lowest paths, and a lower one may exist. Moves between sites and conformers are taken to be faster than the step. One calculator jumped between all these structures, which is the likely cause of any warning on its trajectory's energy.", "known_errors": ["Against 15 barriers of small molecules on Ru, Rh, Ir and NiAl, derived from measurements (three are those of functionals that match molecular beams, one of them RPBE), the mean absolute error was 0.41 eV (46% of the mean size) in rev-vdW-DF2, 0.50 (55%) in r²SCAN+rVV10, 0.35 (39%) in optB88-vdW and 0.16 (18%) in RPBE. On average rev-vdW-DF2 put the 7 from the gas 0.56 eV (77%) too low, the 5 splittings on the surface 0.29 eV (31%) too low and the 3 recombinations 0.28 eV (22%) too high. In rev-vdW-DF2, 29 differences between them of over 0.2 eV (0.87 on average) were 58% off, and 86% had the right sign. So rev-vdW-DF2 missed our pass mark (0.2 eV and 25%, with differences under 50% off and 85% right in sign). RPBE met it. Trends between faces are barely tested. No measured case had a halogen, a precursor or a large ligand, or was on Mo or a silicide.", "A random 162 steps were searched again on PET-MAD alone, about three times as hard and from another seed. In rev-vdW-DF2 its top was over 0.1 eV lower (about 14% of a typical barrier) in 24, and that much higher in 11. Only 10 of the lower ones were converged saddles that lead to the products, and those were at most 0.5 eV lower.", "As a test of the program alone, VASP made r²SCAN+rVV10 single points on the same structures for 1099 steps of smaller fragments without spin. Its barriers differed from our DFT code's by a mean 0.004 eV (0.6% of their mean size), and by at most 0.03."], "outcome": "The top is a saddle that was converged on DFT's forces, with a negative curvature along its mode. DFT relaxations from its two sides gave the structures before and after it. Those could stop at 0.05 eV/Å, so either may be a shelf and no true minimum.", "top_above_the_reactants_eV": {"rev-vdW-DF2": 1.75, "r²SCAN+rVV10": 1.76, "optB88-vdW": 1.69, "RPBE": 1.71, "range": "0.07 eV, 4% of their mean size (0.07 eV without RPBE)"}, "reaction_energy_eV": {"rev-vdW-DF2": 0.64, "r²SCAN+rVV10": 0.55, "optB88-vdW": 0.5, "RPBE": 0.47, "range": "0.17 eV, 31% of their mean size (0.14 eV without RPBE)", "signs": "agree"}, "rates": {"about": "By transition-state theory, at kT/h over the highest in free energy of the top and the two sides, with no tunnelling, diffusion or count of equivalent paths. Where two fragments meet, a constant is per site, and is to be multiplied by both coverages. The adsorbate's atoms vibrate harmonically on a rigid slab, with imaginary modes and those under 50 cm⁻¹ raised to that, which understates the entropy of what is loosely bound.", "°C": [200, 300, 400], "forward": {"rev-vdW-DF2_zero_point_change_to_the_top_eV": -0.13, "rev-vdW-DF2_prefactor_over_the_top_at_300_°C_per_s": "1.4e+13", "log10_rate_constant_per_s": {"rev-vdW-DF2": [-4.2, -1.1, 1.1], "r²SCAN+rVV10": [-4.3, -1.2, 1.0], "optB88-vdW": [-3.6, -0.6, 1.5], "RPBE": [-3.8, -0.8, 1.4], "range": [0.7, 0.6, 0.5], "range_without_RPBE": [0.7, 0.6, 0.5]}}, "backward": {"rev-vdW-DF2_zero_point_change_to_the_top_eV": 0.02, "rev-vdW-DF2_prefactor_over_the_top_at_300_°C_per_s": "1.5e+12", "log10_rate_constant_per_s": {"rev-vdW-DF2": [0.1, 2.2, 3.7], "r²SCAN+rVV10": [-0.9, 1.3, 2.9], "optB88-vdW": [-0.7, 1.5, 3.1], "RPBE": [-1.3, 1.0, 2.7], "range": [1.4, 1.2, 1.0], "range_without_RPBE": [1.0, 0.9, 0.8]}}}, "in_rev-vdW-DF2": {"apart": {"CCHCHCHC*": "C to 2 Sc and 2 Si; C to 1 Sc (×2); C to 2 Sc and 1 Si", "CHC*": "C to 3 Sc and 1 Si; C to 2 Sc", "CHCHC*": "C to 2 Sc and 1 Si; C to 2 Sc"}, "along_the_path": {"before": {"eV_against_the_top_on_the_structures_mesh": -0.64, "parting_C2–C4_Å": 1.42, "bonded": "C to 2 Sc and 1 Si (×2); C to 1 Sc (×2); C to 2 Sc; H to 1 Sc"}, "top": {"eV_against_the_top_on_the_structures_mesh": 0.0, "parting_C2–C4_Å": 1.95, "bonded": "C to 2 Sc and 1 Si (×2); C to 2 Sc (×2); C to 1 Sc"}, "after": {"eV_against_the_top_on_the_structures_mesh": -0.54, "parting_C2–C4_Å": 2.99, "bonded": "C to 2 Sc and 1 Si (×2); C to 2 Sc (×2)"}}, "at_the_top": {"bonds_to_the_slab_Å": {"C1–Si(s)": [1.95], "C1–Sc(s)": [2.21, 2.38], "C2–Sc(s)": [2.32, 2.82], "C4–Sc(s)": [2.35, 2.36], "C6–Sc(s)": [2.42], "C8–Si(s)": [1.95], "C8–Sc(s)": [2.19, 2.49]}, "own_bonds_Å": {"C1–C2": 1.42, "C2–H3": 1.11, "C4–H5": 1.1, "C4–C6": 1.46, "C6–H7": 1.1, "C6–C8": 1.4}, "bader_charge_e": -3.6, "bader_charges_e": {"C1": -1.31, "C2": -0.39, "H3": -0.01, "C4": -0.51, "H5": 0.01, "C6": -0.16, "H7": -0.0, "C8": -1.23}, "work_function_eV": {"clean": 2.93, "with_it": 3.37}, "d_band_centre_of_the_bonded_atoms_when_clean_eV": 1.38, "largest_move_of_a_slab_atom_Å": 0.39, "wavenumbers_cm-1": "289i 179 202 273 314 324 363 381 414 440 468 625 777 818 848 1033 1065 1084 1148 1186 1328 2879 2906 2945", "structure_Å": "C1 0.00 0.00 1.05; C2 -0.09 1.27 1.68; H3 0.33 1.37 2.69; C4 -1.97 1.74 1.86; H5 -1.91 1.14 2.78; C6 -2.37 3.11 2.12; H7 -2.20 3.54 3.13; C8 -2.91 3.97 1.15; Si(s) -0.44 0.47 -0.79; Sc(s) 2.13 0.50 0.11; Sc(s) -0.13 -2.01 0.13; Sc(s) -0.75 3.04 0.33; Sc(s) -3.01 0.53 0.12; Si(s) -3.33 3.18 -0.58; Sc(s) -3.50 5.81 0.12"}}, "run_times": ["a search for a fragment's poses with the learned potential PET-MAD (72 atoms): 492 s on 16 vCPUs (AMD EPYC).", "a search for a step's saddles with the learned potential PET-MAD (72 atoms): 935 s on 16 vCPUs (Intel Xeon).", "rev-vdW-DF2 search for a saddle and its ends in our DFT code, with the learned potential PET-MAD choosing the steps, 2 runs (72 atoms): 656 to 817 s each on 16 vCPUs (AMD EPYC).", "rev-vdW-DF2 relaxation of a slab in our DFT code (64 atoms): 66 s on 16 vCPUs (Intel Xeon).", "rev-vdW-DF2 single point on a slab in our DFT code, with a search for lower electronic states, 3 runs (64 to 72 atoms): 26 to 703 s each on 16 vCPUs (AMD EPYC, Intel Xeon).", "r²SCAN+rVV10 single point on a slab in our DFT code, with a search for lower electronic states, 2 runs (64 to 72 atoms): 99 to 221 s each on 16 vCPUs (AMD EPYC, Intel Xeon).", "optB88-vdW single point on a slab in our DFT code, with a search for lower electronic states, 2 runs (64 to 72 atoms): 34 to 46 s each on 16 vCPUs (AMD EPYC).", "RPBE single point on a slab in our DFT code, with a search for lower electronic states, 2 runs (64 to 72 atoms): 47 to 48 s each on 16 vCPUs (AMD EPYC, Intel Xeon).", "searches for saddles and their ends with a learned potential, and not DFT (72 atoms): 24 s on one shared H100.", "rev-vdW-DF2 force constants of an adsorbate by finite differences in our DFT code, 2 runs (72 atoms): 310 to 419 s each on 16 vCPUs (AMD EPYC)."]}